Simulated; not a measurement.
{"formula": "Y6N5", "space_group": "C2/m", "property": "optical response and colour of a metal", "method": {"name": "r²SCAN", "program": "dft", "known_error": "In our tests on 21 metals, its reflectance near 633 nm missed the measured one by 4 percentage points in the median, but by 19 to 28 in copper, TiN and AuAl₂, and in an earlier test by 38 in VN."}, "notes": ["The spectrum is that of independent particles, without local fields or spin–orbit coupling. The free electrons' damping isn't calculated, but taken as 0.1 eV. The transitions between bands are smeared by 0.1 eV, and their lifetimes, which would smooth peaks and dips, are left out.", "A reflectance is a flat surface's at normal incidence, and the colour is that of its mirror reflection in daylight. They and ε are means over polarisations. The film is free-standing and has that mean ε, and the sunlight is AM1.5G. The sphere is far smaller than the wavelength, and a value for a range is a mean over photon energy. The dip is the lowest clear local minimum from 390 to 750 nm, and its place is only rough.", "The lowest plasmon is taken as the first energy at which ε₁ rises through zero with an ε₂ under 2, or under 5 if that zero is sharp. The strongest peak of energy loss can lie far higher. Over 8 eV ε₁ often grazes zero, so the plasmon can be many eV wide, and another zero could have counted. Its energy hasn't been tested against measurement."], "structure": {"cell": {"a": 6.032, "b": 10.429, "c": 6.03, "beta": 109.64}, "sites": [["Y", "4i", 0.2391, 0, 0.7615], ["Y", "8j", 0.2416, 0.1738, 0.2466], ["N", "2a", 0, 0, 0], ["N", "4g", 0, 0.3318, 0], ["N", "4h", 0, 0.1668, 0.5]], "relaxed_in": "r²SCAN", "starting_structure": "a calculated one from the Alexandria database"}, "values": {"unscreened_plasma_energy_of_free_electrons_eV": 2.98, "least_unscreened_plasma_energy_over_polarisations_eV": 2.85, "polarisation_of_plasmon_and_onset": "in the direction in which the crystal conducts best", "lowest_plasmon_eV": 12.67, "interband_onset_eV": null, "reflectance_percent": {"450 nm": 23, "550 nm": 20, "633 nm": 18, "650 nm": 18}, "permittivity_at_633_nm": {"ε1": 3.5, "ε2": 3.3}, "dip_in_reflectance": {"wavelength_nm": 630, "reflectance_percent": 18}, "interband_ε2": {"0.5 eV": 11, "0.75 eV": 9.9, "1 eV": 7.8, "1.25 eV": 6.1, "1.5 eV": 4.5, "2 eV": 3.2, "3 eV": 4.6, "5 eV": 4.2}, "colour_CIELAB": {"L*": 52, "a*": 1, "b*": -6, "C*": 6}, "sunlight_absorbed_by_an_opaque_piece_percent": 69, "daylight_through_a_10_nm_film_percent": 68, "width_of_hyperbolic_range_eV": 0.0, "absorption_of_a_small_sphere_in_water_um2_per_um3": {"400 to 700 nm": 12, "700 to 1350 nm": 15}, "mean_interband_ε2_from_800_to_2500_nm": 7.7}, "ground_state": {"method": "r²SCAN", "program": "dft", "energy_above_hull_meV_per_atom": 10, "magnetic_order": "none"}, "notes_on_the_results": {"notes": ["The free electrons' plasma energy is 2.98 eV (3.2 perpendicular to the bc plane, 2.9 along c and 2.9 along b). The plasmon is given for light polarised in the direction in which the crystal conducts best. That polarisation's ε₁ first rises through zero at 1.17 eV, but with an ε₂ of 6.5 that is too damped to count as a plasmon. The lowest zero that is sharp, or has little loss, is the plasmon at 12.67 eV.", "Up to 8 eV, the mean ε₂ of the transitions between bands has a local peak of 5.5 at 3.6 eV. For light polarised in the direction in which the crystal conducts best, the ε₂ of the transitions between bands is already over 1 at 0.3 eV, the lowest energy that is looked at, so no onset is given. A clear window, in which it stays under 1 just above the plasmon, is looked for only where the plasmon lies under 5 eV.", "At 633 nm, depending on the polarisation, the reflectance runs from 17 to 20%, a contrast of 3 points.", "Between 0.5 and 5 eV, a small sphere of it in water absorbs with its most prominent peak at 1.37 eV, where its cross-section for each volume is 18 μm² per μm³ and ε is −0.53 + 5.0i for the polarisation that absorbs most. By 5 eV that cross-section has risen further, to 29. The sphere's plasmon needs ε₁ near −3.5 and a small ε₂.", "From 1.07 eV to 1.42 eV, ε₁ is negative for one polarisation and positive for another. But to count as hyperbolic it has to be larger in size than ε₂ in both, and no such range is 0.05 eV wide. Within that stretch it comes nearest at 1.29 eV, where ε is −1.1 + 6.0i along b and 1.5 + 7.7i at 44° from a."]}, "run_times": {"this_property": ["r²SCAN single point with independent-particle optics (11 atoms, 7×7×7 k-mesh, 84 empty bands): 7.2 min on 16 vCPUs (AMD EPYC)."]}}